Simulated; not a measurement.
{"formula": "FeSi4P4", "space_group": "P1", "property": "infrared spectrum", "method": {"name": "r²SCAN, from the harmonic vibrations at Γ and the Born charges", "program": "dft", "known_error": "In our tests of r²SCAN on 200 measured infrared and Raman lines of 41 crystals, half of the frequencies were within 1.6% and nine in ten within 7%, soft ones worst, but no intensity was compared with a measurement."}, "notes": ["By symmetry, the optical modes are 24A, seen in both Raman and infrared spectra.", "Only a few kinds of bond are examined in naming a mode's motion, so it may also stretch others.", "The lines are at their harmonic, transverse frequencies. Stability away from Γ wasn't calculated. Intensities are areas, averaged over directions and for a mole of the formula as it's written. A relative one has the largest as 100. Only the main shares of the kinetic energy are given.", "The remaining notes are on the crystal's structure and ground state.", "The gap in r²SCAN is typically 20 to 30% too narrow, by our tests."], "caution": "Some of these results are doubtful; see the notes after them.", "structure": {"cell": {"a": 4.873, "b": 5.545, "c": 6.06, "alpha": 85.34, "beta": 68.37, "gamma": 70.39}, "sites": [["Fe", "1a", 0, 0, 0], ["Si", "1a", 0.2385, 0.3382, 0.431], ["Si", "1a", 0.3458, 0.5999, 0.8853], ["Si", "1a", 0.681, 0.7771, 0.2165], ["Si", "1a", 0.8473, 0.9715, 0.6973], ["P", "1a", 0.1568, 0.0112, 0.3092], ["P", "1a", 0.3296, 0.2194, 0.7686], ["P", "1a", 0.6341, 0.3998, 0.1177], ["P", "1a", 0.7637, 0.6423, 0.5646]], "relaxed_in": "r²SCAN", "starting_structure": "a calculated one from the Materials Project"}, "values": {"infrared_active_lines": 24, "strongest_line_cm-1": 321, "its_intensity_km_per_mol": 540, "total_intensity_km_per_mol": 3907, "highest_polar_longitudinal_frequency_cm-1": 531, "lines": [{"frequency_cm-1": 211, "symmetry": "A", "relative_intensity": 6, "raman_active": true, "kinetic_energy": "Si 52%, P 42%"}, {"frequency_cm-1": 227, "symmetry": "A", "relative_intensity": 1, "raman_active": true, "kinetic_energy": "Si 54%, P 45%"}, {"frequency_cm-1": 229, "symmetry": "A", "relative_intensity": 6, "raman_active": true, "kinetic_energy": "Si 50%, P 44%"}, {"frequency_cm-1": 233, "symmetry": "A", "relative_intensity": 5, "raman_active": true, "kinetic_energy": "Si 49%, P 44%"}, {"frequency_cm-1": 247, "symmetry": "A", "relative_intensity": 2, "raman_active": true, "kinetic_energy": "Si 51%, P 42%"}, {"frequency_cm-1": 255, "symmetry": "A", "relative_intensity": 5, "raman_active": true, "kinetic_energy": "P 53%, Si 42%"}, {"frequency_cm-1": 264, "symmetry": "A", "relative_intensity": 7, "raman_active": true, "kinetic_energy": "P 47%, Si 41%"}, {"frequency_cm-1": 278, "symmetry": "A", "relative_intensity": 5, "raman_active": true, "kinetic_energy": "P 50%, Si 45%"}, {"frequency_cm-1": 312, "symmetry": "A", "relative_intensity": 83, "raman_active": true, "kinetic_energy": "Fe 57%, P 27%, Si 16%"}, {"frequency_cm-1": 321, "symmetry": "A", "relative_intensity": 100, "raman_active": true, "kinetic_energy": "Fe 61%, P 21%, Si 17%"}, {"frequency_cm-1": 339, "symmetry": "A", "relative_intensity": 73, "raman_active": true, "kinetic_energy": "Fe 51%, P 32%, Si 18%"}, {"frequency_cm-1": 356, "symmetry": "A", "relative_intensity": 3, "raman_active": true, "kinetic_energy": "P 61%, Si 35%"}, {"frequency_cm-1": 388, "symmetry": "A", "relative_intensity": 45, "raman_active": true, "kinetic_energy": "Si 55%, P 36%"}, {"frequency_cm-1": 402, "symmetry": "A", "relative_intensity": 8, "raman_active": true, "kinetic_energy": "Si 51%, P 48%", "motion": "stretches Si–P"}, {"frequency_cm-1": 408, "symmetry": "A", "relative_intensity": 30, "raman_active": true, "kinetic_energy": "Si 51%, P 47%", "motion": "stretches Si–P"}, {"frequency_cm-1": 417, "symmetry": "A", "relative_intensity": 18, "raman_active": true, "kinetic_energy": "Si 51%, P 49%", "motion": "stretches Si–P"}, {"frequency_cm-1": 427, "symmetry": "A", "relative_intensity": 27, "raman_active": true, "kinetic_energy": "Si 50%, P 47%", "motion": "stretches Si–P"}, {"frequency_cm-1": 435, "symmetry": "A", "relative_intensity": 5, "raman_active": true, "kinetic_energy": "P 52%, Si 48%", "motion": "stretches Si–P"}, {"frequency_cm-1": 444, "symmetry": "A", "relative_intensity": 44, "raman_active": true, "kinetic_energy": "P 55%, Si 45%", "motion": "stretches Si–P"}, {"frequency_cm-1": 458, "symmetry": "A", "relative_intensity": 59, "raman_active": true, "kinetic_energy": "Si 57%, P 41%", "motion": "stretches Si–P"}, {"frequency_cm-1": 476, "symmetry": "A", "relative_intensity": 63, "raman_active": true, "kinetic_energy": "Si 54%, P 43%", "motion": "stretches Si–P"}, {"frequency_cm-1": 495, "symmetry": "A", "relative_intensity": 55, "raman_active": true, "kinetic_energy": "P 52%, Si 47%", "motion": "stretches Si–P"}, {"frequency_cm-1": 514, "symmetry": "A", "relative_intensity": 29, "raman_active": true, "kinetic_energy": "Si 53%, P 47%", "motion": "stretches Si–P"}, {"frequency_cm-1": 524, "symmetry": "A", "relative_intensity": 43, "raman_active": true, "kinetic_energy": "Si 52%, P 48%", "motion": "stretches Si–P"}]}, "ground_state": {"method": "r²SCAN", "program": "dft", "energy_above_hull_meV_per_atom": 0, "magnetic_order": "none"}, "notes_on_the_results": {"notes": ["The second strongest line, at 312 cm⁻¹, is 83% as strong as the strongest, so a small error could make them change places.", "The Born charges, as means over directions and each element's atoms, are −5.56 for Fe, 2.07 for Si and −0.68 for P. A line's dipole needn't follow from the mean Born charges, since their principal values run from −6.72 to −4.36 for Fe, from 1.34 to 2.73 for Si and from −1.84 to 0.50 for P."]}, "run_times": {"this_property": ["r²SCAN DFPT Γ-point phonons, permittivity and Born charges with their ground state (9 atoms, 120 k-points, further k-points of its own for the field's response): 60 s on 16 vCPUs (AMD EPYC)."]}}